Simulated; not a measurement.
{"formula": "Ba3TeO6", "space_group": "R-3", "property": "Bader charges", "method": {"name": "r²SCAN, with Bader's analysis of the density", "program": "our DFT code", "known_error": "In our tests on over 100 crystals, our DFT code's and VASP's mean charges of an element differed by 0.01 e in the median, and by about 0.3 e at most, in perchlorates, where our DFT code's match a calculation with all the electrons."}, "notes": ["A Bader charge is not an oxidation state: in a salt it's usually smaller, and in an alloy it also counts how the atoms share the space.", "Our own script averages the atoms' charges, and gives any maximum of the density on a bond between two like atoms of a non-metal or metalloid to those atoms.", "The values leave out spin–orbit coupling.", "The remaining notes are on the crystal's structure and ground state.", "The gap in r²SCAN is typically 20 to 30% too narrow, by our tests."], "caution": "The crystal's structure or ground state is in some doubt; see the notes after the results.", "values": {"mean_charges_e": {"Ba": 1.59, "Te": 3.39, "O": -1.36}, "mean_basin_volumes_Å3": {"Ba": 23.9, "Te": 8.5, "O": 15.1}}, "structure": {"cell": {"a": 6.321, "c": 14.812}, "sites": [["Ba", "3a", 0, 0, 0], ["Ba", "6c", 0, 0, 0.2564], ["Te", "3b", 0, 0, 0.5], ["O", "18f", 0.0573, 0.454, 0.2425]], "relaxed_in": "r²SCAN", "starting_structure": "a calculated one, made by putting other elements into a structure from the Materials Project or the Crystallography Open Database and relaxing it with the learned potential PET-OMat"}, "ground_state": {"method": "r²SCAN", "program": "our DFT code", "energy_above_hull_meV_per_atom": 17, "magnetic_order": "none"}, "notes_on_the_results": {"notes": ["The remaining notes are on the crystal's structure and ground state.", "The crystal lies 17 meV per atom above another structure of this formula, one built by analogy with a form of Sr₃TeO₆, in space group P-1."]}, "run_times": {"this_property": ["Our DFT code, r²SCAN single point with Bader charges (10 atoms, 6×6×6 k-mesh): 12 s on 4 vCPUs (AMD EPYC)."]}}